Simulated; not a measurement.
{"formula": "Na2PdF4", "space_group": "P2_1/c", "property": "surface energy and band edges", "of": {"face": "(1 0 0)", "termination": "Na, with 2 F at 0.22 Å beneath it as cut"}, "method": {"name": "r²SCAN on a slab, with HSE06 for the band edges that are marked so", "program": "dft", "known_error": "In our tests on ten faces, ionisation energies were on average 0.4 eV off in HSE06 and 0.8 in r²SCAN, and up to 1.1 and 1.7 too low (MgO), and seven faces' affinities 0.3 and 0.4 eV off on average, and up to 0.9 and 1.2; the surface energy is untested."}, "notes": ["The cut breaks 14.4 Na–F (2.26 to 2.31 Å) bonds per nm², for the two new faces together.", "The slab is bare and stoichiometric. A learned potential (PET-OMat) chose its cut and starting positions, from which r²SCAN relaxed it, with its middle held. A reconstruction may have been missed.", "The remaining notes are on the crystal's structure and ground state.", "In our tests on compounds of Rh, Ir, Pd, Pt or Au with oxygen or a halogen, the gap in r²SCAN was typically 30 to 50% narrower than HSE06's, which may itself be too wide."], "caution": "The crystal's structure or ground state is in some doubt; see the notes after the results.", "structure": {"cell": {"a": 3.396, "b": 5.581, "c": 9.929, "beta": 93.99}, "sites": [["Na", "4e", 0.2795, 0.0437, 0.3488], ["Pd", "2a", 0, 0, 0], ["F", "4e", 0.2153, 0.1942, 0.5738], ["F", "4e", 0.2166, 0.6796, 0.661]], "relaxed_in": "r²SCAN", "starting_structure": "a calculated one from the Materials Project", "slab": {"atoms": 84, "thickness_A": 20.3, "surface_cell": {"a": 5.58, "b": 9.93, "gamma": 90.0}}}, "values": {"surface_energy_J_per_m2": 0.35, "ionisation_energy_eV": 4.97, "electron_affinity_eV": 3.22, "ionisation_energy_hse06_eV": 6.04, "electron_affinity_hse06_eV": 2.4, "gap_at_face_eV": 1.75, "tensile_surface_stress_averaged_over_directions_N_per_m": -0.1, "outer_atoms_move_out_from_slab_middle_A": {"Na": -0.13}}, "ground_state": {"method": "r²SCAN", "program": "dft", "energy_above_hull_meV_per_atom": 0, "magnetic_order": "none"}, "notes_on_the_results": {"notes": ["The remaining notes are on the crystal's structure and ground state.", "One compound that might be among its lowest competing phases, Na₁₇Pd₁₅F₄₈ (from the Materials Project, space group P1, with 160 atoms in its primitive cell), went uncalculated, so the energy above the hull may be too low."]}, "run_times": {"this_property": ["The learned potential PET-OMat, first guess at the structure, which DFT may not use (14 atoms): 13 s on 4 vCPUs (AMD EPYC).", "The learned potential PET-OMat, screening and relaxations of candidate slabs, 3 runs (at most 128 atoms): from 44 s (1 face) to 13 min (14 faces) on 16 vCPUs (AMD EPYC), summing to 15 min.", "r²SCAN relaxation in a fixed cell, 6 runs (cell with vacuum): from 17 s (28 atoms, 15 k-points, 5 steps) to 45 s (42 atoms, 15 k-points, 9 steps) on 16 vCPUs (AMD EPYC), summing to 2.9 min.", "r²SCAN single point, 7 runs (cell with vacuum): from 10 s (56 atoms, 4 k-points) to 43 s (84 atoms, 8 k-points) on 16 vCPUs (AMD EPYC), summing to 2.7 min.", "r²SCAN single point, 5 runs: from 11 s (14 atoms, 72 k-points) to 38 s (28 atoms, 24 k-points, cell with vacuum) on 4 vCPUs (AMD EPYC), summing to 93 s.", "r²SCAN single point with band energies, 3 runs (cell with vacuum): from 55 s (42 atoms, 24 k-points, bands at 37 k-points) to 64 s (84 atoms, 12 k-points, bands at 18 k-points) on 16 vCPUs (AMD EPYC), summing to 3.0 min.", "r²SCAN single point with band energies, 2 runs (14 atoms, bands at 1 k-point): 9 s (36 k-points) and 10 s (48 k-points) on 4 vCPUs (AMD EPYC).", "HSE06 single point with band energies (14 atoms, 48 k-points, bands at 2 k-points): 15 s on 16 vCPUs (AMD EPYC).", "HSE06 single point, 3 runs (cell with vacuum): from 33 s (28 atoms, 12 k-points) to 94 s (56 atoms, 6 k-points) on 16 vCPUs (AMD EPYC), summing to 3.3 min.", "Together these used 7.4 vCPU-hours.", "These runs were for 3 cuts of its faces together."]}}